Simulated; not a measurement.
{"formula": "Rb2MgU2S6", "space_group": "C2/m", "property": "Bader charges", "method": {"name": "r²SCAN+rVV10, with Bader's analysis of the density", "program": "our DFT code", "known_error": "In our tests on over 100 crystals, our DFT code's and VASP's mean charges of an element differed by 0.01 e in the median, and by about 0.3 e at most, in perchlorates, where our DFT code's match a calculation with all the electrons."}, "notes": ["A Bader charge is not an oxidation state: in a salt it's usually smaller, and in an alloy it also counts how the atoms share the space.", "Our own script averages the atoms' charges, and gives any maximum of the density on a bond between two like atoms of a non-metal or metalloid to those atoms.", "Electrons between the atoms, as in an electride, count as an atom's unless the density has a maximum there.", "The values leave out spin–orbit coupling.", "The remaining notes are on the crystal's structure and ground state.", "A partly filled 5f shell has several states in r²SCAN, and a calculation can end in one that is up to 0.1 eV per atom above the lowest, with another gap and another ranking of the magnetic orders.", "The ground state's moments on uranium are the spins alone, without the orbital moments that spin–orbit coupling brings. The real moments on uranium, and their order, may be quite different, or they may vanish.", "r²SCAN puts the filled 5f levels of uranium too high and the empty ones too low, which can close a gap, and then makes its magnetic order unreliable.", "r²SCAN+rVV10 can give a metal moments that are too large, or that the real one lacks, and can choose the wrong order."], "caution": "The crystal's structure or ground state is in some doubt; see the notes after the results.", "structure": {"cell": {"a": 6.844, "b": 11.862, "c": 8.067, "beta": 106.15}, "sites": [["Rb", "4g", 0, 0.1636, 0], ["Mg", "2c", 0, 0, 0.5], ["U", "4h", 0, 0.3342, 0.5], ["S", "4i", 0.2669, 0, 0.3168], ["S", "8j", 0.2275, 0.1677, 0.6876]], "relaxed_in": "r²SCAN+rVV10", "starting_structure": "a calculated one from the Alexandria database"}, "values": {"mean_charges_e": {"Rb": 0.82, "Mg": 1.71, "U": 2.1, "S": -1.26}, "mean_basin_volumes_Å3": {"Rb": 28.3, "Mg": 6.2, "U": 19.5, "S": 33.1}}, "ground_state": {"method": "r²SCAN+rVV10", "program": "our DFT code", "energy_above_hull_meV_per_atom": 26, "magnetic_order": "ferromagnetic", "kind_of_order_is_decided_in_this_method": false}, "notes_on_the_results": {"notes": ["The basins leave out 4% of the cell, where the density is under 0.001 electrons per bohr³.", "The remaining notes are on the crystal's structure and ground state.", "The magnetic order is undecided, since the lowest states are too close to rank with confidence.", "The ground state's bands, in r²SCAN+rVV10, touch or overlap only slightly, and that functional can close a real gap."]}, "run_times": {"this_property": ["Our DFT code, r²SCAN+rVV10 single point with Bader charges (11 atoms, 384 k-points, spin-polarised): 2.1 min on 16 vCPUs (Intel Xeon)."]}}